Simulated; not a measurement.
{"material": "amorphous SiO₂/largely crystalline HfO₂ with an oxide layer of 75% Sn and 25% Mg", "family": "dipole layers between amorphous silica and largely crystalline hafnia", "design": {"dopant": "Sn", "codopant": "Mg", "share": 25}, "added_cations_1e14_per_cm2": {"Mg": 1.81, "Sn": 5.44}, "method": "Learned potentials made this structure. NEP89 quenched the two films, and PET-MAD relaxed them, and then, with every mass set to 25 u, melted the middle of the stack at 5000 K, held it at 3200 K for 4.5 ps, cooled it to 1400 K in 9 ps and then to 100 K, and relaxed it. r²SCAN at 500 eV (PAW, Γ point, dipole correction) then relaxed it for up to 12 steps, towards 0.12 eV/Å. Atoms tagged 0 stayed where the potentials put them, and those tagged 2 moved as one body. The undoped stacks' and crystalline oxides' values were calculated beforehand in the DFT code, with the same PAW files. A threshold shift is the vacuum step of a blank, which is the same stack with a layer of HfO₂, less this stack's.", "check_against_measurements": "This method missed its check: for six elements, differences between mean shifts were 0.32 V off, where 0.25 was allowed and predicting no change gives 0.44. That supports a large change's direction, and not its size. The other quantities are unchecked. No measured shift was compared for Sn.", "limits": "There is no silicon channel, gate metal or fixed charge, and the layer was put at the interface by hand. The potentials have no explicit long-range electrostatics. PET-MAD's energies favour large dipoles more than r²SCAN's do, so it probably exaggerates differences between layers. The slab's free faces can set its gap. The melt's height is fixed by an assumed volume for each oxide, which the added thickness mostly repeats.", "note": "This is one small glass. Its step scatters from glass to glass by 0.6 to 1.2 V, depending on the layer, so only the mean of many is a prediction. A state's shares are as the DFT code divides it among the atoms, and another division would give other shares.", "zero_of_the_shifts": "The blank only adds HfO₂ to HfO₂, which should shift nothing, yet its vacuum step lies 0.26 ± 0.05 V from that of the stack with no layer, for an unknown cause. So the zero of these shifts is unsure by about that much, and those from the blank were mostly more negative than the measured ones. This layer's mean shift is negative from the blank and positive from the stack with no layer, so the calculation doesn't show which way it moves a threshold.", "threshold_shift_of_all_cells_V": {"mean": -0.098, "standard_error": 0.077, "cells": 116, "mean_from_the_stack_with_no_layer": 0.179}, "r2SCAN": {"vacuum_step_hafnia_less_silica_eV": -0.955, "slab_gap_eV": 2.738, "highest_filled_state_shares": {"O": 0.95, "Si": 0.0, "Hf": 0.04, "Sn": 0.01, "Mg": 0.0}, "lowest_empty_state_shares": {"O": 0.59, "Si": 0.01, "Hf": 0.06, "Sn": 0.34, "Mg": 0.01}, "threshold_shift_V": -0.334, "largest_force_left_eV_per_angstrom": 0.456, "dopants": {"Mg": {"effective_coordination_number": 5.19, "oxygen_bond_angstrom": 2.086, "share_of_its_oxygens_on_Si": 0.09, "share_of_its_oxygens_on_Hf": 0.91}, "Sn": {"effective_coordination_number": 4.93, "oxygen_bond_angstrom": 2.04, "share_of_its_oxygens_on_Si": 0.08, "share_of_its_oxygens_on_Hf": 0.81}}, "Si_O_Si_bridges": 47, "oxygens_on_one_Si": 2, "O_O_bonds": 0}, "structure_from_the_learned_potentials": {"cell_angstrom": [10.5, 10.5, 29.0], "elements": "O O O Si O Si Si Si Si O O O Si O O Si O O Si O Si O O Si O Si O Si O Si O O O O O Si O O Si O Si O O O O O O Si O O O O O O O Si O Si Si Si Si O Si O O O O O Si O O O O Hf O Hf Hf O O O O O O O O O Hf Hf O O O Hf O Hf O O O O Hf O Hf O O O Hf O Hf Hf O O O O Hf Hf Hf O Hf Hf O Hf O O O Hf Hf Hf O O O Hf O Hf O O O O O O O O Hf O O O O O Sn O Mg O Sn Mg O O Sn O O Sn O Sn O O O O O Sn", "tags": "1010011110010111110000110000100011111101010100100001000111101011010101002212212212222111212111222221221121112122122111121111221212211121211112221111111111111111111111", "positions_angstrom": [[3.193, 5.388, 10.02], [8.64, 5.703, 7.517], [2.325, 9.854, 9.145], [5.654, 4.928, 6.707], [6.681, 10.021, 8.817], [6.017, 0.96, 9.07], [0.814, 4.088, 11.987], [3.493, 6.795, 10.783], [1.798, 4.917, 9.238], [6.353, 4.644, 8.154], [8.553, 8.902, 7.399], [0.764, 2.5, 12.286], [1.719, 0.686, 8.498], [8.337, 0.804, 11.964], [7.823, 6.135, 11.797], [9.366, 10.162, 11.376], [4.642, 0.767, 9.903], [0.41, 0.024, 11.707], [2.967, 1.622, 5.929], [2.766, 3.223, 5.618], [8.082, 9.222, 8.896], [2.188, 3.916, 7.987], [7.842, 7.844, 9.744], [1.382, 1.293, 11.407], [8.873, 7.211, 5.37], [7.969, 4.474, 8.364], [9.904, 9.843, 5.358], [2.728, 4.519, 6.572], [9.831, 4.662, 12.291], [0.227, 0.651, 5.899], [0.451, 7.987, 6.74], [4.494, 1.259, 5.436], [7.528, 3.388, 12.071], [9.159, 10.1, 9.75], [8.462, 4.483, 9.889], [2.864, 8.385, 9.291], [1.331, 1.568, 9.796], [1.932, 9.909, 14.507], [8.563, 2.838, 5.976], [2.948, 1.276, 11.855], [8.208, 5.837, 5.946], [6.991, 1.895, 9.974], [2.876, 1.287, 7.523], [5.704, 1.383, 12.203], [8.455, 3.114, 7.59], [5.592, 3.574, 5.842], [9.538, 4.658, 16.306], [9.53, 8.482, 6.186], [0.432, 0.506, 7.515], [6.58, 5.996, 5.899], [1.726, 0.815, 5.237], [2.089, 7.648, 10.561], [4.114, 5.325, 6.833], [0.811, 6.047, 8.526], [7.326, 1.817, 5.561], [7.814, 7.695, 11.368], [4.224, 9.63, 11.967], [4.399, 0.66, 11.502], [5.003, 8.356, 12.598], [1.43, 6.865, 7.274], [7.159, 1.871, 11.595], [1.761, 5.754, 6.123], [8.409, 4.653, 11.504], [0.95, 4.219, 10.384], [8.563, 4.352, 5.29], [2.033, 4.807, 12.779], [5.712, 1.647, 7.674], [4.341, 7.861, 9.802], [5.797, 2.002, 6.104], [9.002, 8.671, 11.938], [2.737, 7.598, 7.904], [9.898, 2.016, 5.595], [8.197, 3.014, 21.95], [9.671, 10.013, 23.334], [6.615, 10.046, 18.154], [9.673, 3.013, 23.334], [1.834, 8.263, 22.231], [6.813, 8.278, 20.074], [0.467, 4.761, 23.702], [2.947, 6.513, 21.947], [6.802, 4.767, 20.158], [5.668, 6.515, 21.753], [8.526, 1.264, 23.763], [3.275, 4.763, 23.761], [8.195, 6.516, 21.951], [4.265, 4.655, 19.848], [5.532, 3.075, 19.686], [2.907, 8.189, 18.347], [0.466, 8.264, 23.705], [4.324, 8.173, 19.792], [5.667, 10.013, 21.753], [5.302, 10.078, 19.696], [4.138, 6.341, 17.961], [0.119, 6.502, 19.642], [0.42, 3.012, 21.746], [5.715, 1.262, 23.71], [2.949, 3.013, 21.946], [8.526, 8.265, 23.763], [4.421, 3.012, 23.337], [6.805, 8.132, 16.393], [7.084, 1.264, 22.238], [3.274, 1.264, 23.76], [6.809, 6.415, 18.218], [1.559, 1.232, 19.936], [7.086, 4.764, 22.237], [3.69, 10.122, 18.351], [5.414, 6.344, 19.711], [0.096, 9.922, 19.568], [0.418, 10.012, 21.748], [4.209, 6.189, 14.831], [0.418, 6.514, 21.748], [8.527, 4.766, 23.762], [7.89, 8.282, 18.347], [7.082, 8.264, 22.24], [1.836, 4.761, 22.231], [1.566, 3.262, 18.146], [0.421, 2.778, 16.374], [2.898, 1.472, 18.388], [4.341, 3.199, 14.798], [4.418, 10.012, 23.338], [9.474, 8.249, 19.827], [6.399, 4.758, 16.311], [1.433, 4.84, 20.155], [8.09, 4.814, 17.836], [1.835, 1.263, 22.23], [9.671, 6.514, 23.334], [1.21, 9.453, 17.858], [5.716, 4.762, 23.707], [9.294, 6.729, 17.832], [4.419, 6.512, 23.337], [5.67, 3.012, 21.752], [5.674, 2.753, 16.239], [1.554, 8.209, 20.06], [4.372, 2.83, 17.781], [3.273, 8.263, 23.759], [4.323, 1.414, 19.946], [0.466, 1.264, 23.702], [6.834, 1.254, 20.06], [9.552, 2.653, 17.827], [9.54, 1.206, 19.816], [0.159, 3.034, 19.645], [2.946, 10.013, 21.947], [8.195, 10.014, 21.95], [5.714, 8.263, 23.712], [1.488, 4.614, 15.624], [10.112, 1.165, 15.502], [3.722, 9.771, 15.167], [1.872, 1.274, 16.634], [6.537, 10.099, 16.127], [4.937, 0.662, 15.746], [5.401, 6.673, 16.333], [2.75, 4.879, 18.594], [5.099, 8.714, 14.165], [6.971, 3.092, 18.188], [3.12, 4.653, 14.434], [9.161, 9.973, 17.883], [7.272, 1.428, 16.359], [0.592, 10.007, 15.992], [3.752, 8.297, 16.482], [0.216, 6.3, 16.335], [9.475, 4.73, 19.437], [4.195, 6.952, 12.23], [1.452, 6.469, 17.985], [6.474, 8.309, 11.986], [0.065, 8.063, 15.52], [8.061, 1.223, 18.291]]}, "structure_after_r2SCAN": {"cell_angstrom": [10.5, 10.5, 29.0], "elements": "O O O Si O Si Si Si Si O O O Si O O Si O O Si O Si O O Si O Si O Si O Si O O O O O Si O O Si O Si O O O O O O Si O O O O O O O Si O Si Si Si Si O Si O O O O O Si O O O O Hf O Hf Hf O O O O O O O O O Hf Hf O O O Hf O Hf O O O O Hf O Hf O O O Hf O Hf Hf O O O O Hf Hf Hf O Hf Hf O Hf O O O Hf Hf Hf O O O Hf O Hf O O O O O O O O Hf O O O O O Sn O Mg O Sn Mg O O Sn O O Sn O Sn O O O O O Sn", "tags": "1010011110010111110000110000100011111101010100100001000111101011010101002212212212222111212111222221221121112122122111121111221212211121211112221111111111111111111111", "positions_angstrom": [[3.136, 5.362, 10.052], [8.64, 5.703, 7.517], [2.33, 9.851, 9.143], [5.654, 4.928, 6.707], [6.681, 10.021, 8.817], [5.993, 0.947, 9.072], [0.706, 3.992, 11.936], [3.448, 6.775, 10.794], [1.764, 4.897, 9.239], [6.353, 4.644, 8.154], [8.553, 8.902, 7.399], [0.641, 2.399, 12.23], [1.719, 0.686, 8.498], [8.328, 0.807, 11.945], [7.766, 6.128, 11.798], [9.341, 10.135, 11.386], [4.625, 0.727, 9.92], [0.404, -0.059, 11.691], [2.967, 1.622, 5.929], [2.766, 3.223, 5.618], [8.082, 9.222, 8.896], [2.188, 3.916, 7.987], [7.75, 7.885, 9.798], [1.346, 1.223, 11.381], [8.873, 7.211, 5.37], [7.969, 4.474, 8.364], [9.904, 9.843, 5.358], [2.728, 4.519, 6.572], [9.756, 4.604, 12.279], [0.227, 0.651, 5.899], [0.451, 7.987, 6.74], [4.494, 1.259, 5.436], [7.455, 3.384, 12.062], [9.168, 10.07, 9.756], [8.431, 4.475, 9.892], [2.856, 8.375, 9.296], [1.318, 1.555, 9.789], [1.359, 8.77, 14.398], [8.563, 2.838, 5.976], [2.906, 1.235, 11.86], [8.208, 5.837, 5.946], [6.953, 1.889, 9.977], [2.876, 1.287, 7.523], [5.683, 1.355, 12.208], [8.455, 3.114, 7.59], [5.592, 3.574, 5.842], [9.188, 3.499, 16.125], [9.53, 8.482, 6.186], [0.432, 0.506, 7.515], [6.58, 5.996, 5.899], [1.726, 0.815, 5.237], [2.064, 7.647, 10.554], [4.114, 5.325, 6.833], [0.811, 6.047, 8.526], [7.326, 1.817, 5.561], [7.735, 7.702, 11.422], [4.214, 9.599, 12.003], [4.377, 0.622, 11.523], [4.903, 8.294, 12.67], [1.43, 6.865, 7.274], [7.13, 1.858, 11.592], [1.761, 5.754, 6.123], [8.335, 4.646, 11.502], [0.873, 4.181, 10.344], [8.563, 4.352, 5.29], [1.946, 4.581, 12.773], [5.712, 1.647, 7.674], [4.32, 7.83, 9.821], [5.797, 2.002, 6.104], [8.936, 8.67, 11.973], [2.737, 7.598, 7.904], [9.898, 2.016, 5.595], [7.806, 1.861, 21.776], [9.28, 8.86, 23.16], [6.188, 8.868, 18.012], [9.282, 1.86, 23.16], [1.443, 7.11, 22.057], [6.437, 7.111, 19.901], [0.076, 3.608, 23.528], [2.556, 5.36, 21.773], [6.438, 3.627, 19.976], [5.277, 5.362, 21.579], [8.135, 0.111, 23.589], [2.884, 3.61, 23.587], [7.804, 5.363, 21.777], [3.876, 3.597, 19.758], [5.105, 2.004, 19.544], [2.501, 7.013, 18.158], [0.075, 7.111, 23.531], [3.937, 6.99, 19.62], [5.276, 8.86, 21.58], [4.858, 8.918, 19.552], [3.79, 5.211, 17.724], [-0.241, 5.331, 19.472], [0.029, 1.859, 21.572], [5.324, 0.11, 23.536], [2.558, 1.86, 21.772], [8.135, 7.112, 23.589], [4.03, 1.859, 23.163], [6.455, 7.03, 16.211], [6.693, 0.111, 22.064], [2.883, 0.111, 23.586], [6.448, 5.28, 18.04], [1.191, 0.126, 19.73], [6.695, 3.611, 22.063], [3.123, 8.944, 18.406], [5.043, 5.232, 19.546], [-0.247, 8.766, 19.378], [0.027, 8.859, 21.574], [4.103, 5.254, 14.608], [0.027, 5.361, 21.574], [8.136, 3.613, 23.588], [7.514, 7.133, 18.173], [6.691, 7.112, 22.066], [1.445, 3.609, 22.057], [1.106, 2.099, 17.905], [-0.05, 1.662, 16.182], [2.569, 0.371, 18.133], [3.883, 2.224, 14.729], [4.027, 8.86, 23.164], [9.092, 7.126, 19.602], [6.096, 3.622, 16.147], [1.062, 3.663, 19.958], [7.752, 3.621, 17.685], [1.444, 0.111, 22.057], [9.28, 5.361, 23.16], [0.741, 8.19, 17.643], [5.324, 3.61, 23.533], [8.914, 5.544, 17.658], [4.028, 5.359, 23.163], [5.279, 1.859, 21.579], [5.208, 1.708, 16.175], [1.159, 7.048, 19.892], [3.866, 1.974, 17.694], [2.882, 7.11, 23.585], [3.966, 0.315, 19.69], [0.075, 0.111, 23.528], [6.454, 0.104, 19.892], [9.042, 1.547, 17.639], [9.157, 0.025, 19.575], [-0.22, 1.848, 19.469], [2.555, 8.861, 21.773], [7.804, 8.861, 21.776], [5.323, 7.11, 23.538], [1.144, 3.628, 15.427], [9.637, 0.096, 15.306], [3.03, 8.967, 15.279], [1.376, 0.033, 16.49], [5.879, 8.97, 16.014], [4.138, -0.224, 16.245], [5.174, 5.508, 16.225], [2.432, 3.666, 18.377], [4.774, 8.545, 14.262], [6.5, 1.945, 18.017], [2.842, 3.822, 14.358], [8.773, 8.858, 17.594], [6.692, 0.274, 16.184], [-0.051, 8.845, 15.869], [3.338, 7.342, 16.332], [-0.178, 5.176, 16.158], [9.104, 3.571, 19.285], [4.126, 6.908, 12.244], [1.068, 5.306, 17.801], [6.423, 8.262, 12.174], [-0.486, 6.899, 15.324], [7.596, 0.062, 18.101]]}, "run_times": ["melt and quench of 2 cells with the learned potential PET-MAD, 64 runs (166 atoms): 2,126 to 6,181 s each on 4 vCPUs (AMD EPYC, Intel Xeon).", "r²SCAN relaxation, 127 runs (166 atoms): 137 to 1,280 s each on 16 vCPUs (AMD EPYC, Intel Xeon).", "HSE06 single point, 4 runs (166 atoms): 487 to 764 s each on 16 vCPUs (AMD EPYC, Intel Xeon)."]}